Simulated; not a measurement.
{"formula": "Tl5Ti2Cl12", "space_group": "C2", "property": "magnetic ground state among collinear orders", "method": {"name": "r²SCAN+U+rVV10 (U = 1.4 eV on Ti)", "program": "dft", "known_error": "On oxides and halides with a U in our tests, it told rightly whether a magnet has a net moment or is an antiferromagnet in 158 of 184, missed measured ordered moments by 0.3 μB on average, and gave an order to 10 of 11 that really have none. Its competing phases and elements may have used any of our builds. Put on one zero, their energies agreed within 0.13 meV per atom in nine of ten, but about one magnetic run in fifty ended in another state."}, "notes": ["The moments are spins alone, and a site's is that within a sphere whose radius is about 0.4 of its atom's shortest bond.", "A label such as Ti1 counts that element's sites, in the structure's order.", "The values with spin–orbit coupling rest on a further run, with no atom moved and the spins started along c. All the others leave it out.", "In our tests on five chlorides and bromides, the gap in r²SCAN with a U was up to 1.5 eV too narrow.", "A U can give moments to a compound with one d electron that really has none, as it does the metal SrVO₃, and VO₂, whose ions really pair.", "With a U, an order of the d orbitals can distort a crystal far more than it really does."], "caution": "Some of these results are doubtful; see the notes after them.", "structure": {"cell": {"a": 16.289, "b": 7.304, "c": 8.968, "beta": 96.71}, "sites": [["Tl", "2a", 0, 0, 0], ["Tl", "4c", 0.2389, 0.5018, 0.7915], ["Tl", "4c", 0.2485, 0.0088, 0.7873], ["Ti", "2b", 0, 0.2737, 0.5], ["Ti", "2b", 0, 0.7554, 0.5], ["Cl", "4c", 0.0262, 0.5001, 0.6892], ["Cl", "4c", 0.0307, 0.0219, 0.6749], ["Cl", "4c", 0.1365, 0.265, 0.4602], ["Cl", "4c", 0.1383, 0.758, 0.4613], ["Cl", "4c", 0.1457, 0.2597, 0.0054], ["Cl", "4c", 0.1476, 0.7509, 0.9868]], "relaxed_in": "r²SCAN+U+rVV10 (U = 1.4 eV on Ti)", "starting_structure": "a calculated one from the Alexandria database"}, "values": {"magnetic_order": "antiferromagnetic", "kind_of_order_is_decided_in_this_method": true, "net_moment_μB_per_formula_unit": 0.0, "site_moments_μB": {"Ti1": [0.03, -0.03], "Ti2": [0.78, -0.78]}, "with_spin_orbit": {"sizes_of_spin_moments_μB": {"Ti": {"from": 0.03, "to": 0.78}}}, "without_it_on_the_same_k_points": {"sizes_of_spin_moments_μB": {"Ti": {"from": 0.03, "to": 0.78}}}, "list_of_orders": [{"order": "the ground state's order (spins opposed in all of the Ti2–Ti2 pairs at 7.30 Å, half at 8.93 Å and all at 8.97 Å)", "energy_meV_per_magnetic_atom": -1.1}, {"order": "spins opposed in all of the Ti2–Ti2 pairs at 7.30 Å, half at 8.93 Å and none at 8.97 Å", "energy_meV_per_magnetic_atom": -1.1}, {"order": "spins opposed in none of the Ti2–Ti2 pairs at 7.30 Å, all at 8.93 Å and none at 8.97 Å", "energy_meV_per_magnetic_atom": 0.0}, {"order": "parallel spins", "energy_meV_per_magnetic_atom": 0}]}, "ground_state": {"method": "r²SCAN+U+rVV10", "program": "dft", "energy_above_hull_meV_per_atom": 103}, "notes_on_the_results": {"notes": ["By their coarse meshes of k-points, the list's energies can be several meV off.", "The crystal's relaxation began in space group C2/m with 19 atoms in the primitive cell, and didn't keep that symmetry.", "Spins are opposed in all of the Ti2–Ti2 pairs at 7.30 Å and in half at 8.93 Å. The spins form alternating (1 1 −1) layers, 5.5 Å apart. With its spins parallel, the net moment is 1.00 μB per formula unit, which counts the spin outside the spheres too. The spins lie 7.3 Å or more apart and hardly couple, so they would be paramagnetic at all but the lowest temperatures.", "This is the lowest state found from 12 collinear starts. The list's distances and energies, per magnetic atom, are from rougher runs with fewer k-points, on the structure relaxed from parallel spins. With the full k-points, and relaxed only where that promised a gain, this state lies 1.1 meV per magnetic atom below parallel spins. Relaxing this order promised next to no gain, so its structure is the one to which the parallel start relaxed. The list leaves out further states, from 0.0 up. The atoms that count as magnetic here are half of the Ti.", "The electrons with a U may settle in several states, and this is the lowest that a search found in this cell. The orbitals with a U have less symmetry than the starting structure, and the atoms were free to follow.", "The ground state's band edges weren't searched for again with spin–orbit coupling, so its gap with that may be too wide."]}}